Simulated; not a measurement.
{"formula": "SrMn7O12", "space_group": "Im-3", "property": "magnetocrystalline anisotropy and orbital moments", "method": {"name": "r²SCAN with spin–orbit coupling, by second variation with a local stand-in for r²SCAN's exchange–correlation kernel in the spins' response", "program": "dft", "known_error": "On 20 ferromagnetic metals in our tests, given their measured structures and orders, it had the measured easy direction for 15 and the anisotropy constant within a factor of two for 10, but another order can reverse its sign."}, "notes": ["These values belong to the calculated collinear order, which may well not be the real one, and another order would have others.", "The finest k-mesh has 216 points, with 118 empty bands and a smearing of 0.1 eV.", "By its cubic symmetry the crystal has no anisotropy of second order.", "An element's sites are numbered as they come in the structure.", "The remaining notes are on the crystal's structure and ground state.", "r²SCAN+U can choose the wrong magnetic order, or give one to a crystal that really has none."], "caution": "The crystal's structure or ground state is in some doubt; see the notes after the results.", "values": {"anisotropy_constant_MJ_per_m3": null}, "structure": {"cell": {"a": 7.426}, "sites": [["Sr", "2a", 0, 0, 0], ["Mn", "6b", 0, 0.5, 0.5], ["Mn", "8c", 0.25, 0.25, 0.25], ["O", "24g", 0, 0.1799, 0.3116]], "relaxed_in": "r²SCAN+U (U = 1.7 eV on Mn)", "starting_structure": "a calculated one from the Materials Project"}, "ground_state": {"method": "r²SCAN+U", "program": "dft", "energy_above_hull_meV_per_atom": 0, "magnetic_order": "ferromagnetic", "kind_of_order_is_decided_in_this_method": false}, "notes_on_the_results": {"notes": ["None of the figures below is given as a value, since it is an oxide or a halide that comes out as a metal, which is often false and then spoils the anisotropy.", "Spin–orbit coupling is added to the collinear state by second variation. In r²SCAN the spin moments within atomic spheres are Mn1 3.38, Mn2 3.24 μB. This calculation leaves out the U, so its moments and gap differ from the ground state's. The net spin moment gives μ₀M = 1.54 T.", "Orbital moments within atomic spheres, in second variation, with the spins along a, and positive where parallel to the atom's spin: Mn1 −0.009; Mn2 −0.013 μB.", "The remaining notes are on the crystal's structure and ground state.", "The Mn ions lie on a symmetry axis and, by a rough count from the net moment, may have their d level partly filled, and no run started from a Jahn–Teller distortion that alternates from ion to ion. So r²SCAN+U could have missed a gap that needs such a distortion, or an order of the orbitals or charges.", "The ground state's Fermi level lies about 1.0 eV above a gap of about 0.4 eV, with 3 electrons between them for every 20 atoms.", "The crystal comes out as a metal with its U, which suits insulators: a U favours moments, and an order of charges or orbitals that would open a gap can be missed."]}, "run_times": {"this_property": ["r²SCAN single point with force-theorem magnetic anisotropy (20 atoms, 6×6×6 k-mesh, spin-polarised): 22 s on 16 vCPUs (AMD EPYC)."]}}